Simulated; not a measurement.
{"material": "amorphous Sb₁₇Se₆₈S₁₅", "family": "selector and phase-change alloys", "design": {"base": "Se", "second": "Sb", "second_percent": 17, "third": "S", "third_percent": 15, "fourth": null, "fourth_percent": 0}, "nominal_atomic_percent": {"S": 15.0, "Sb": 17.0, "Se": 68.0}, "method": "One cell of this glass. A learned potential (a NEP) made a melt of about 100 atoms at 1400 K. The DFT code then cooled it on r²SCAN+rVV10's own forces, from 1200 to 300 K at 14 K/ps under 0.3 GPa, at Γ, with large-core PAW datasets, a cutoff of 300 eV, a smearing of 0.15 eV, steps of 7 fs and a loose convergence of the electrons. It then relaxed the atoms and the volume at 0 K, with its usual datasets. One cell's values scatter about the glass's. The load was chosen to bring six trial glasses near their measured densities when a learned potential cooled them. So fast a quench leaves more disorder than a real glass has, and the composition may really crystallise or unmix. The DFT code calculated the cells in r²SCAN+rVV10 at Γ, without spin. A cell counts as relaxed if no force is over 0.15 eV/Å. A learned potential proposes how the ions follow a strain or a field, and directions in which it slides are pinned. That can leave one cell's modulus a fifth too high. The moduli are Voigt's averages, an upper bound. Neighbours are counted within 0.4 Å of the sum of their covalent radii but not across four-membered rings, and their means are over the atoms. The mean bond length averages each kind of bond's median. The formation energy is from the elements' crystals, in the same build and at the same cutoff but on their own k-meshes, with no correction. The electrons' responses are plain r²SCAN's. ε∞ and the Born charges are by perturbation theory, on a shifted 2×2×2 mesh. The spectrum is the DFT code's, of independent electrons on a 2×2×2 mesh, with the empty bands raised by HSE06's shift. Tauc's line is fitted where α is 100,000 to 400,000 per cm. The index is at 1550 nm, from that spectrum alone. The index leaves out the defects' absorption, below the Tauc gap or under 0.25 eV in r²SCAN. From that cut up to the foot of the range of Tauc's fit, or to 0.2 eV above the cut if that is higher, ε₂ is capped by a curve of Tauc's form, (1 − cut/E)², which is scaled to meet the spectrum there, so that ε₂ falls to zero with no step. That shape is a choice. The cut, and the share of ε₂ that the cap keeps, are the whole glass's. A nearly gapless cell's index can be a fifth from the others'. In plain r²SCAN this cell's gap is 1.11 eV at Γ, but 1.01 eV on the spectrum's mesh, so a gap at Γ overstates its band gap.", "check_against_measurements": "None of these values has been checked against measurements.", "atoms_in_the_cell": {"S": 15, "Sb": 18, "Se": 70}, "density_g_per_cm3": 4.366, "youngs_modulus_gpa": null, "mean_coordination": 2.194, "mean_bond_length_angstrom": 2.456, "formation_energy_ev_per_atom": -0.021, "static_dielectric_constant": 12.445, "refractive_index": 2.775, "tauc_gap_ev": 1.511, "bulk_modulus_gpa": null, "shear_modulus_gpa": null, "electronic_dielectric_constant": 7.981, "hse06_gap_between_levels_at_gamma_ev": 1.572, "failures": [], "structure_relaxed_by_dft": {"cubic_cell_side_angstrom": 14.611, "positions_angstrom": {"S": [[12.249, 7.941, 4.286], [11.232, 1.428, 4.675], [0.056, 6.967, 1.649], [3.238, 1.925, 3.511], [4.648, 5.996, 14.378], [4.802, 7.726, 6.717], [6.129, 3.025, 13.222], [7.45, 8.173, 8.654], [14.043, 11.113, 4.229], [14.254, 1.998, 0.484], [1.464, 13.171, 13.087], [6.91, 9.042, 4.093], [3.508, 10.701, 8.145], [2.539, 12.97, 3.878], [1.485, 6.226, 10.513]], "Sb": [[1.286, 0.41, 3.087], [11.915, 12.643, 10.516], [7.635, 7.146, 13.536], [2.442, 7.26, 7.062], [9.151, 12.707, 2.635], [4.677, 4.751, 12.192], [11.405, 5.208, 0.483], [2.989, 9.746, 2.152], [13.406, 9.767, 12.937], [12.409, 9.829, 2.734], [3.128, 3.68, 5.975], [12.039, 12.846, 5.285], [4.584, 0.478, 5.02], [8.954, 3.631, 12.184], [1.237, 3.947, 9.565], [5.065, 9.898, 5.55], [14.263, 6.556, 4.083], [10.15, 2.09, 2.524]], "Se": [[9.173, 0.005, 12.913], [10.383, 11.27, 13.992], [1.205, 11.863, 11.338], [2.568, 3.227, 12.752], [6.203, 12.528, 13.961], [10.014, 6.053, 6.588], [6.8, 14.086, 8.677], [12.765, 14.158, 2.773], [8.663, 10.748, 0.953], [3.147, 2.692, 0.37], [2.524, 12.574, 7.481], [11.289, 4.671, 11.64], [7.798, 5.797, 11.342], [10.776, 13.57, 14.295], [5.733, 1.808, 11.383], [0.347, 9.129, 1.295], [5.884, 5.62, 3.88], [6.205, 0.039, 2.981], [13.827, 0.826, 9.495], [7.025, 13.129, 6.514], [4.979, 12.904, 11.966], [13.692, 6.597, 7.401], [4.789, 0.653, 8.567], [8.549, 11.089, 10.433], [9.116, 8.865, 9.84], [0.149, 0.978, 5.358], [12.313, 2.35, 8.573], [7.295, 14.553, 14.341], [9.813, 14.485, 5.443], [0.535, 6.112, 12.529], [12.383, 2.622, 11.938], [3.266, 7.679, 13.846], [3.16, 12.289, 1.844], [8.986, 4.269, 0.126], [1.917, 9.26, 8.689], [11.287, 4.37, 2.976], [12.22, 2.132, 14.267], [13.898, 12.558, 1.353], [10.357, 11.037, 4.287], [14.55, 4.38, 7.285], [5.559, 2.786, 5.919], [3.608, 4.166, 8.572], [12.387, 10.103, 10.567], [6.67, 12.345, 3.335], [8.959, 2.516, 7.432], [9.805, 12.444, 8.996], [3.992, 0.402, 12.256], [8.513, 4.796, 7.863], [5.601, 8.172, 10.121], [14.228, 10.183, 6.246], [0.054, 3.538, 2.049], [13.068, 7.198, 12.492], [10.089, 8.148, 13.445], [1.704, 8.064, 4.673], [10.459, 7.602, 1.102], [7.836, 2.724, 3.58], [3.057, 13.852, 9.396], [1.873, 1.538, 6.871], [6.985, 10.812, 7.064], [1.278, 9.674, 12.158], [12.182, 10.821, 7.233], [8.194, 5.074, 3.808], [5.93, 7.63, 2.678], [2.081, 4.557, 1.277], [13.94, 13.432, 13.72], [6.463, 9.08, 12.042], [11.548, 6.748, 8.287], [10.089, 1.72, 9.299], [13.317, 13.317, 8.435], [4.386, 9.64, 14.574]]}}, "notes_on_the_results": {"why_null": "Values of youngs_modulus_gpa, bulk_modulus_gpa and shear_modulus_gpa that aren't known to be sound are left out."}, "run_times": ["melt and quench on a learned NEP in LAMMPS, and an anneal on PET-MAD-S 1.6, of which only 4 hot melts are used here, 6 runs (97 to 103 atoms): 709 to 986 s each on 4 vCPUs (AMD EPYC, Intel Xeon).", "r²SCAN+rVV10 dynamics in the DFT code, for one of a quench's four stages, 16 runs (97 to 103 atoms): 221 to 325 s each on one H100.", "r²SCAN+rVV10 relaxation, 4 runs (97 to 103 atoms): 302 to 472 s each on 8 vCPUs (Intel Xeon).", "r²SCAN optical spectrum and HSE06 levels in the DFT code, 4 runs (97 to 103 atoms): 180 to 519 s each on 16 vCPUs (Intel Xeon).", "r²SCAN+rVV10 elastic constants in the DFT code, with the ions' moves proposed by the learned potential PET-MAD-S 1.6, 4 runs (97 to 103 atoms): 240 to 520 s each on 16 vCPUs (AMD EPYC, Intel Xeon).", "r²SCAN response to a field in the DFT code, 4 runs (97 to 103 atoms): 19 to 30 s each on one H100.", "r²SCAN+rVV10 force constants in the DFT code, along moves proposed by the learned potential PET-MAD-S 1.6, 4 runs (97 to 103 atoms): 134 to 416 s each on 16 vCPUs (AMD EPYC, Intel Xeon)."]}